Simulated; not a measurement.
{"material": "R-3m PtCoO₂(01-12) on Fd-3m Fe₃O₄(100)", "family": "joints between two conductors", "design": {"substrate": "Fe3O4", "film": "PtCoO2", "fit": 1}, "method": "One abrupt interface between two stoichiometric slabs in vacuum, at 0 K, with the film strained to the substrate. Indices are on the axes of each space group's standard setting. Each crystal was relaxed beforehand in r²SCAN+rVV10 in VASP. The learned potential PET-MAD ranked its faces and endings, and with D3 chose the arrangement, and but for magnetic metals and some other magnets set the film's thinning and inner displacements and each slab's far face, which DFT holds as they are. r²SCAN+rVV10 in our DFT code (PAW, 480 eV, dipole correction) relaxed up to 6 Å on each side of the interface, and the same atoms of each slab alone, for up to three pairs of endings. The values are those of the pair with the highest work of separation less the cost of its two cuts, which is the potential's less what the bare slabs gain in DFT.", "check_against_measurements": {"summary": "The works were compared with published values for 30 pairs. The 6 pairs of solid elements, whose values rest on estimated surface energies, were 0.27 J/m² off (root mean square), but the 24 of a metal on a carbide, nitride or boride, mostly measured as liquid drops and then raised by 28% (the median by which the solid metals' calculated surface energies exceed their liquids' measured surface tensions), were 1.3 J/m² too high on average, and their differences hardly beat predicting none (1.15 against 1.26 J/m²). The work functions of 41 faces, nearly all of elements, were 0.31 eV off, and 0.11 eV too low on average. Works between other compounds, and the distance, are unchecked. About a fifth of the library was added after this comparison: most of its magnets, ordered alloys and semimetals, every crystal of over 24 atoms, and those with Pr, Nd or a noble gas.", "properties": {"work of separation": {"bar": "missed, with an error in a change of 1.18 J/m², against a bar of 0.45 and 1.44 for predicting no change", "least_change_taken_as_resolved": "1.45 J/m²"}, "contact potential": {"bar": "missed, with an error in a change of 0.41 eV, against a bar of 0.30 and 0.82 for predicting no change", "least_change_taken_as_resolved": "0.45 eV"}}}, "warnings": ["r²SCAN often makes a magnetic metal's moments too large, as it may Fe₃O₄'s.", "Nothing tests how far the two crystals would react in time, or whether this interface could be grown. Other faces, endings or oxygen contents can give very different values."], "substrate": {"formula": "Fe3O4", "space_group": "Fd-3m", "lattice_lengths_A": [8.33, 8.33, 8.33], "face": "(100)", "cells_in_the_ending": 1, "outer_planes_before_relaxing": "Fe, Fe₂O₄ at 1.0 Å, Fe at 2.1 Å", "on_the_relaxed_bare_face": "each element's outermost atom lies at a depth of 0.0 Å for Fe and 0.0 Å for O", "bare_work_function_eV": 3.83}, "film": {"formula": "PtCoO2", "space_group": "R-3m", "lattice_lengths_A": [2.815, 2.815, 17.819], "face": "(01-12)", "cells_in_the_ending": 1, "outer_planes_before_relaxing": "O, PtCo at 0.5 Å, O at 1.1 Å, O at 2.4 Å", "on_the_relaxed_bare_face": "each element's outermost atom lies at a depth of 0.0 Å for O, 0.6 Å for Co and 0.6 Å for Pt", "note": "The lattice lengths are the unstrained crystal's, and the bare levels the strained film's.", "bare_work_function_eV": 5.17}, "fit": "2 cells of PtCoO₂(01-12) on 1 of Fe₃O₄(100), with [01-1-1] along [011], in 34.7 Å² and 82 atoms; the film is strained by +4.6% and −4.3% in the plane and +0.5% along its normal", "values": {"work_of_separation_J_per_m2": 2.29, "shortest_distance_across_A": 2.0, "contact_potential_eV": 1.33}, "standard_errors": {}, "definitions": {"work_of_separation_J_per_m2": "The energy to part the interface into two relaxed slabs, with the film still strained.", "shortest_distance_across_A": "The shortest distance between an atom of the substrate and one of the film.", "contact_potential_eV": "The film's work function less the substrate's, on the bare faces that join."}, "search": ["the learned potential PET-MAD, with D3's dispersion, relaxed 32 placings of 2 pairs of endings, and has a work of separation of 3.87 J/m² for this one", "Fe₃O₄ ends, before relaxing and in one cell of its face, in Fe, Fe₂O₄ at 1.0 Å, Fe at 2.1 Å", "PtCoO₂ ends, before relaxing and in one cell of its face, in O, PtCo at 0.5 Å, O at 1.1 Å, O at 2.4 Å", "the potential has no spin, and was given V in place of Fe", "in the search, magnetic Fe₃O₄ kept its bulk's structure throughout"], "other_endings": [], "bonding": "shortest distance across 2.00 Å (O–Fe, the film's atom first); contacts within 1.17 times their covalent radii and 0.7 Å of both atoms' shortest: O–Fe 5.8 per nm² at 2.00 Å, Pt–Fe 5.8 per nm² at 2.49 Å, Co–Fe 2.9 per nm² at 2.75 Å", "magnetism": ["bulk Fe₃O₄ is ferrimagnetic, with 3.8 µB on Fe (opposed) and 3.8 µB on Fe and 4.0 µB for each formula unit, which came lowest from 7 collinear starts in VASP's r²SCAN before it was relaxed, by 116 meV for each magnetic atom; longer and non-collinear orders weren't tried, and the real crystal's may differ", "in our DFT code's spheres, which differ from VASP's, its magnetic atoms nearest the interface have 3.1 to 3.6 µB on Fe, against 3.0 to 3.5 µB on Fe at the bare face; inside the slab they have 3.5 µB on Fe", "with spins started as in the bulk, the joined cell has 26.1 µB, and its parts 26.0"], "moments_of_the_structures_atoms_bohr_magnetons": [0.06, 0.06, 3.8, 3.81, 0.49, 0.49, -3.54, 0.12, 0.12, 3.75, 3.75, 0.14, 0.13, -3.52, 0.08, 0.08, 3.64, 3.66, 0.06, 0.06, -3.52, 0.08, 0.05, 3.53, 3.53, 0.08, 0.05, -3.53, 0.09, 0.09, 3.56, 3.68, 0.06, 0.06, -3.45, 0.09, 0.07, 3.64, 3.64, 0.03, 0.06, -3.12, 0.0, -0.02, 0.01, 0.0, -0.01, -0.0, 0.01, 0.01, -0.0, -0.0, 0.03, 0.0, -0.0, -0.01, -0.0, -0.0, 0.02, 0.03, -0.09, 0.09, 0.0, 0.03, 0.01, 0.0, 0.01, -0.0, 0.04, -0.01, -0.0, 0.0, 0.03, 0.0, 0.0, -0.01, -0.02, -0.05, 0.02, -0.82, -0.09, 0.09], "structure": {"cell_A": [[5.89, 0.0, 0.0], [0.0, 5.89, 0.0], [0.0, 0.0, 38.4]], "symbols": "O O Fe Fe O O Fe O O Fe Fe O O Fe O O Fe Fe O O Fe O O Fe Fe O O Fe O O Fe Fe O O Fe O O Fe Fe O O Fe O Co Pt O O Co Pt O O Co Pt O O Co Pt O O Co Pt O O Co Pt O O Co Pt O O Co Pt O O Co Pt O O Co Pt O", "substrate_atoms": 42, "positions_from_the_learned_potential_A": [[2.95, 4.36, 7.68], [2.95, 1.53, 7.68], [1.47, 2.95, 7.72], [4.42, 2.95, 7.72], [5.89, 1.53, 7.76], [5.89, 4.36, 7.76], [2.95, 0.0, 8.76], [4.47, 2.95, 9.76], [1.42, 2.95, 9.76], [0.0, 4.42, 9.8], [0.0, 1.47, 9.8], [1.42, 0.0, 9.84], [4.47, 0.0, 9.84], [2.95, 2.95, 10.84], [5.89, 1.42, 11.85], [5.89, 4.47, 11.85], [4.42, 0.0, 11.88], [1.47, 0.0, 11.88], [2.95, 4.47, 11.92], [2.95, 1.42, 11.92], [5.89, 2.95, 12.93], [1.53, 0.0, 13.93], [4.36, 0.0, 13.93], [2.95, 1.47, 13.97], [2.95, 4.42, 13.97], [4.36, 2.95, 14.01], [1.53, 2.95, 14.01], [0.0, 0.0, 15.01], [2.95, 4.36, 16.01], [2.95, 1.53, 16.01], [1.47, 2.95, 16.05], [4.42, 2.95, 16.05], [5.89, 1.53, 16.09], [5.89, 4.36, 16.09], [2.95, 0.0, 17.09], [4.47, 2.95, 18.09], [1.42, 2.95, 18.09], [0.0, 4.42, 18.13], [0.0, 1.47, 18.13], [1.42, 0.0, 18.17], [4.47, 0.0, 18.17], [2.95, 2.95, 19.17], [2.09, 4.41, 30.72], [3.09, 5.88, 30.17], [0.25, 4.41, 30.1], [4.22, 4.41, 29.65], [2.62, 5.88, 28.38], [3.68, 4.41, 27.84], [0.73, 5.88, 27.8], [4.74, 5.88, 27.28], [3.13, 4.41, 26.03], [4.19, 5.88, 25.49], [1.24, 4.41, 25.49], [5.25, 4.41, 24.93], [3.63, 5.88, 23.68], [4.7, 4.41, 23.12], [1.74, 5.88, 23.15], [5.76, 5.89, 22.55], [4.17, 4.43, 21.31], [5.22, 5.88, 20.71], [2.26, 4.51, 20.77], [0.35, 4.43, 20.07], [2.09, 1.46, 30.72], [3.09, 2.93, 30.17], [0.25, 1.47, 30.1], [4.22, 1.46, 29.65], [2.62, 2.94, 28.38], [3.68, 1.46, 27.84], [0.73, 2.94, 27.8], [4.74, 2.94, 27.28], [3.13, 1.47, 26.03], [4.19, 2.94, 25.49], [1.24, 1.47, 25.49], [5.25, 1.46, 24.93], [3.65, 2.94, 23.69], [4.7, 1.47, 23.12], [1.75, 2.94, 23.16], [5.77, 2.94, 22.58], [4.17, 1.45, 21.31], [5.23, 2.94, 20.7], [2.26, 1.37, 20.77], [0.35, 1.45, 20.07]], "relaxed_positions_A": [[2.95, 4.36, 7.68], [2.95, 1.53, 7.68], [1.47, 2.95, 7.72], [4.42, 2.95, 7.72], [5.89, 1.53, 7.76], [5.89, 4.36, 7.76], [2.95, 0.0, 8.76], [4.47, 2.95, 9.76], [1.42, 2.95, 9.76], [0.0, 4.42, 9.8], [0.0, 1.47, 9.8], [1.42, 0.0, 9.84], [4.47, 0.0, 9.84], [2.95, 2.95, 10.84], [5.89, 1.42, 11.85], [5.89, 4.47, 11.85], [4.42, 0.0, 11.88], [1.47, 0.0, 11.88], [2.95, 4.47, 11.92], [2.95, 1.42, 11.92], [5.89, 2.95, 12.93], [1.6, -0.0, 13.93], [4.44, -0.0, 13.91], [2.99, 1.47, 13.99], [2.99, 4.42, 13.99], [4.37, 2.94, 14.03], [1.53, 2.94, 13.98], [0.06, -0.0, 15.01], [3.06, 4.37, 16.07], [3.06, 1.52, 16.06], [1.6, 2.94, 15.97], [4.49, 2.94, 16.1], [5.94, 1.53, 16.09], [5.94, 4.36, 16.09], [3.12, -0.0, 17.21], [4.61, 2.94, 18.13], [1.44, 2.94, 17.97], [0.14, 4.5, 18.13], [0.14, 1.39, 18.13], [1.48, -0.0, 17.98], [4.58, -0.0, 18.44], [2.94, 2.94, 19.0], [1.97, 4.41, 30.72], [2.97, 5.88, 30.17], [0.14, 4.42, 30.1], [4.1, 4.41, 29.66], [2.51, 5.89, 28.38], [3.57, 4.42, 27.85], [0.62, 5.89, 27.81], [4.62, 5.89, 27.28], [3.02, 4.42, 26.03], [4.08, 5.89, 25.49], [1.13, 4.42, 25.49], [5.14, 4.42, 24.94], [3.54, 5.89, 23.68], [4.61, 4.41, 23.12], [1.64, 5.89, 23.14], [5.66, 5.89, 22.52], [4.08, 4.43, 21.32], [5.11, 5.89, 20.68], [2.17, 4.46, 20.82], [0.3, 4.43, 20.12], [1.97, 1.47, 30.72], [2.97, 2.94, 30.17], [0.14, 1.47, 30.1], [4.1, 1.47, 29.66], [2.51, 2.94, 28.38], [3.57, 1.47, 27.85], [0.62, 2.94, 27.81], [4.62, 2.94, 27.28], [3.02, 1.47, 26.03], [4.08, 2.94, 25.49], [1.13, 1.47, 25.49], [5.14, 1.47, 24.94], [3.55, 2.94, 23.7], [4.61, 1.47, 23.12], [1.64, 2.94, 23.21], [5.67, 2.94, 22.61], [4.08, 1.46, 21.32], [5.13, 2.94, 20.66], [2.17, 1.43, 20.82], [0.3, 1.46, 20.12]], "largest_force_eV_per_A": 0.045}, "run_times": ["structure search with the learned potential PET-MAD and D3 (82 atoms): 168 s on 16 vCPUs (AMD EPYC).", "r²SCAN+rVV10 relaxation of a slab in our DFT code, 4 runs (40 to 82 atoms): 64 to 1,910 s each on 16 vCPUs (AMD EPYC).", "r²SCAN+rVV10 single point of a slab in our DFT code, 3 runs (40 to 82 atoms): 90 to 632 s each on 16 vCPUs (AMD EPYC, Intel Xeon)."]}